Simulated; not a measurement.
{"formula": "TlAgPuCl5", "space_group": "C2/c", "property": "electric field gradients and quadrupole couplings", "method": {"name": "r²SCAN+U (U = 1 eV on Pu)", "program": "dft", "known_error": "In our tests on 74 crystals, none a known magnet or with a U, 83 quadrupole couplings lay typically 10% from the measured ones, but small ones can be far off, and in four salts with nearly degenerate d orbitals Fe's Mössbauer splittings were mostly 1.6 to 3 times too large."}, "notes": ["The gradients are for atoms at rest. Vzz is the tensor's principal value of largest size. A coupling is the size of eQVzz/h, for the isotope's tabulated quadrupole moment Q (Stone, IAEA, INDC(NDS)-0833, 2021). A site's number counts its element's sites in the structure's order.", "Spin–orbit coupling is left out, which can move the gradients at and beside Tl and Pu. In our tests it moved some heavy elements' by next to nothing, and Bi's in Bi₂Se₃ by over half.", "We haven't compared a gradient at Tl with measurement, so the known error doesn't cover it.", "The gradients are those of the magnetic state, whose order, uneven filling of the orbitals or slight distortion can give a site a gradient or an asymmetry that the structure's symmetry forbids. Where it makes a site's atoms differ, the largest is given. An NQR line leaves out the hyperfine field of that order, which would split it.", "The remaining notes are on the crystal's structure and ground state.", "With spin–orbit coupling a gap in r²SCAN+U is usually too narrow, so it needn't be nearer the real one than the gap without.", "r²SCAN+U can choose the wrong magnetic order, or give one to a crystal that really has none."], "caution": "Some of these results are doubtful; see the notes after them.", "structure": {"cell": {"a": 8.638, "b": 12.125, "c": 9.927, "beta": 107.85}, "sites": [["Tl", "4e", 0, 0.3688, 0.25], ["Ag", "4e", 0, 0.6671, 0.25], ["Pu", "4a", 0, 0, 0], ["Cl", "4e", 0, 0.1007, 0.25], ["Cl", "8f", 0.1304, 0.1934, 0.6173], ["Cl", "8f", 0.1889, 0.4319, 0.9681]], "relaxed_in": "r²SCAN+U (U = 1 eV on Pu)", "starting_structure": "a calculated one from the Alexandria database"}, "values": {"sites": {"Tl": {"Vzz_1e21_V_per_m2": 10.8, "asymmetry": 0.85}, "Ag": {"Vzz_1e21_V_per_m2": -3.81, "asymmetry": 0.83}, "Pu": {"Vzz_1e21_V_per_m2": null}, "Cl1": {"Vzz_1e21_V_per_m2": -3.92, "asymmetry": 0.8, "Vzz_axis": "at 87° to its shortest bond (to Pu)", "isotope": "35Cl", "quadrupole_coupling_size_MHz": 7.74, "highest_NQR_line_MHz": 4.26}, "Cl2": {"Vzz_1e21_V_per_m2": 5.49, "asymmetry": 0.63, "Vzz_axis": "at 21° to its shortest bond (to Ag)", "isotope": "35Cl", "quadrupole_coupling_size_MHz": 10.8, "highest_NQR_line_MHz": 5.77}, "Cl3": {"Vzz_1e21_V_per_m2": 6.32, "asymmetry": 0.55, "Vzz_axis": "at 16° to its shortest bond (to Ag)", "isotope": "35Cl", "quadrupole_coupling_size_MHz": 12.5, "highest_NQR_line_MHz": 6.55}}}, "ground_state": {"method": "r²SCAN+U", "program": "dft", "energy_above_hull_meV_per_atom": 53, "magnetic_order": "ferromagnetic", "kind_of_order_is_decided_in_this_method": false}, "notes_on_the_results": {"notes": ["In 10²¹ V/m², Vzz comes out as +16.8 (asymmetry 0.72) at Pu. That isn't given as a value, since the f shell may be partly filled, and this calculation can't be relied on for which of its orbitals are filled.", "By Löwdin's projections, Cl1's p orbital along the axis of Vzz holds 1.85 electrons, and the two across it 1.77 each on average; Cl2's p orbital along the axis of Vzz holds 1.78 electrons, and the two across it 1.84 each on average; Cl3's p orbital along the axis of Vzz holds 1.77 electrons, and the two across it 1.85 each on average. These counts move charge from anions to cations, so they compare only between sites with like neighbours, and to about 0.03 electron. In our tests an imbalance of under 0.2 electron followed the gradient poorly.", "Where the asymmetry is near 1, Vzz's sign and axis say little.", "The remaining notes are on the crystal's structure and ground state.", "The ground state's moments on plutonium are the spins alone, without the orbital moments that spin–orbit coupling brings. The real moments on plutonium, and their order, may be quite different, or they may vanish.", "The magnetic order is undecided, since the lowest states are too close to rank with confidence.", "The electrons with a U may settle in several states, and this is the lowest that a search found in this cell."]}, "run_times": {"this_property": ["r²SCAN+U single point with electric field gradients (16 atoms, 96 k-points, spin-polarised): 65 s on 16 vCPUs (Intel Xeon).", "r²SCAN+U single point (16 atoms, 96 k-points, spin-polarised): 1.8 min on 16 vCPUs (Intel Xeon).", "Together these used 47 vCPU-minutes."]}}